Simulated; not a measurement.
{"material": "amorphous As₇Se₉₃", "family": "infrared chalcogenide glasses", "design": {"base": "Se", "second": "As", "second_percent": 7, "third": null, "third_percent": 0, "fourth": null, "fourth_percent": 0}, "nominal_atomic_percent": {"As": 7.0, "Se": 93.0}, "method": "One cell of this glass, which learned potentials quenched from the melt and DFT then relaxed. One cell's values scatter about the glass's. The melts were cooled under a load, which was chosen to bring six trial glasses near their measured densities. So fast a quench leaves more disorder than a real glass has, and the composition may really crystallise or unmix. VASP then calculated the cells in r²SCAN+rVV10 at one k-point, without spin. A cell counts as relaxed if no force is over 0.15 eV/Å. A learned potential proposes how the ions follow a strain or a field, and directions in which it slides are pinned. That can leave one cell's modulus a fifth too high. The moduli are Voigt's averages, an upper bound. Neighbours are counted within 0.4 Å of the sum of their covalent radii but not across four-membered rings, and their means are over the atoms. The mean bond length averages each kind of bond's median. The formation energy is from the elements' crystals and molecules, whose runs had their own cutoff and k-meshes, with no correction. The electrons' responses are plain r²SCAN's. The spectrum is of independent electrons on a finer mesh, with the empty bands raised by HSE06's shift. Tauc's line is fitted where α is 100,000 to 400,000 per cm. The index is at 1550 nm, from that spectrum alone. The index leaves out the defects' absorption, below the Tauc gap or under 0.25 eV in r²SCAN. A nearly gapless cell's index can be a fifth from the others'.", "check_against_measurements": {"summary": "Against measurements on chalcogenide films and glasses, this method's mean error, and its root-mean-square error in a change, were: density 3% low and 4% (32 cases, and 1 with no value); Young's modulus 14% low and 20% (32 cases); index 7% high and 11% (18 cases); dielectric constant κ 4% high and 24% (8 cases, and 2 with no value); Tauc gap 22% low and 29% (27 cases). Over amorphous materials of all sorts, they were 1% high and 2% for 50 bond lengths, and 1% high and 13% for 53 coordination numbers. Between like materials the Tauc gap did no better than predicting no change. There were too few cases to judge dielectric constant κ. No formation energy or thermal conductivity was compared.", "properties": {"density": {"bar": "met", "least_change_taken_as_resolved": "10%"}, "Young's modulus": {"bar": "missed, with an error in a change of 20%, against a bar of 13% and 44% for predicting no change", "least_change_taken_as_resolved": "22%"}, "refractive index": {"bar": "missed, with an error in a change of 11%, against a bar of 3.5% and 22% for predicting no change", "least_change_taken_as_resolved": "13%"}, "mean bond length": {"bar": "missed, with an error in a change of 2.7% among films, against a bar of 2% and 22% for predicting no change", "least_change_taken_as_resolved": "4%"}, "mean coordination number": {"bar": "missed, with an error in a change of 13% (15% among films), against a bar of 10% and 69% for predicting no change", "least_change_taken_as_resolved": "17%"}}, "failed": {"Tauc gap, between like materials": "an error in a change of 29%, against a bar of 9% and 24% for predicting no change"}}, "atoms_in_the_cell": {"As": 6, "Se": 92}, "density_g_per_cm3": 4.13, "youngs_modulus_gpa": 9.949, "mean_coordination": 2.061, "mean_bond_length_angstrom": 2.367, "formation_energy_ev_per_atom": 0.074, "static_dielectric_constant": 7.78, "refractive_index": 2.585, "tauc_gap_ev": 1.6, "bulk_modulus_gpa": 8.73, "shear_modulus_gpa": 3.797, "electronic_dielectric_constant": 6.656, "hse06_gap_between_levels_at_gamma_ev": 1.691, "failures": [], "structure_from_the_learned_potential": {"cubic_cell_side_angstrom": 14.513, "positions_angstrom": {"As": [[6.859, 2.736, 9.87], [13.931, 11.27, 2.697], [11.73, 2.796, 8.881], [2.098, 1.648, 10.767], [3.913, 1.265, 7.364], [8.053, 7.211, 3.627]], "Se": [[10.694, 1.062, 10.229], [6.009, 10.449, 4.307], [10.319, 7.647, 4.243], [0.748, 1.107, 0.362], [13.244, 11.773, 5.006], [11.818, 8.074, 9.226], [5.229, 4.246, 8.931], [6.785, 7.082, 7.081], [4.868, 8.92, 10.334], [11.789, 5.184, 1.548], [10.443, 6.081, 6.024], [9.706, 3.633, 7.895], [13.059, 7.655, 12.885], [3.047, 12.965, 12.283], [12.606, 9.589, 11.732], [9.623, 2.167, 6.043], [2.211, 12.126, 4.459], [8.091, 5.201, 2.243], [1.6, 6.361, 2.2], [4.871, 8.402, 13.966], [12.704, 11.236, 13.53], [11.409, 10.125, 0.585], [4.776, 8.256, 6.668], [9.622, 13.277, 13.055], [1.187, 4.444, 5.437], [5.903, 12.958, 7.885], [12.0, 4.514, 5.19], [12.719, 0.174, 10.937], [2.945, 1.572, 5.13], [3.635, 2.852, 13.693], [1.605, 10.358, 3.026], [10.065, 4.096, 2.739], [13.598, 8.154, 6.091], [9.533, 8.462, 9.737], [0.948, 7.77, 13.011], [3.628, 13.385, 7.608], [8.422, 12.467, 4.852], [10.761, 12.564, 2.382], [8.567, 8.085, 14.32], [5.289, 11.845, 2.663], [8.738, 11.517, 11.726], [10.178, 13.917, 4.342], [9.262, 10.975, 6.406], [0.74, 2.786, 1.954], [12.448, 2.21, 13.679], [6.491, 2.252, 4.306], [6.969, 3.739, 12.085], [5.71, 13.511, 14.315], [0.002, 2.862, 11.053], [1.881, 2.056, 8.396], [9.391, 12.719, 8.105], [6.276, 13.501, 10.18], [6.222, 4.825, 6.867], [2.395, 14.116, 1.298], [7.129, 0.798, 0.247], [4.828, 0.679, 4.016], [4.756, 4.443, 12.429], [6.641, 6.833, 13.918], [1.541, 5.55, 13.081], [10.33, 11.738, 9.972], [1.311, 4.822, 10.83], [7.478, 1.304, 6.301], [5.186, 1.033, 10.388], [3.487, 10.485, 9.309], [10.906, 0.854, 0.325], [9.714, 5.076, 11.234], [14.316, 0.758, 6.241], [8.353, 0.751, 12.749], [8.603, 6.325, 9.55], [4.171, 3.512, 1.427], [12.367, 14.301, 7.258], [12.952, 9.166, 2.111], [0.911, 7.995, 9.43], [4.608, 8.469, 4.367], [1.754, 6.586, 4.528], [13.251, 13.197, 9.043], [13.225, 2.419, 3.092], [13.589, 0.293, 4.061], [1.383, 13.836, 10.874], [8.176, 8.962, 1.948], [2.03, 12.387, 14.329], [5.545, 9.936, 12.374], [1.268, 8.042, 7.167], [1.325, 10.233, 10.149], [11.886, 4.674, 10.395], [3.811, 5.799, 1.542], [11.513, 4.378, 13.902], [0.768, 11.516, 6.186], [13.82, 4.664, 6.756], [12.43, 13.795, 1.349], [12.426, 9.568, 7.446], [6.681, 11.6, 0.663]]}}, "structure_relaxed_by_dft": {"cubic_cell_side_angstrom": 14.584, "positions_angstrom": {"As": [[6.99, 2.695, 10.016], [14.263, 11.099, 2.85], [11.786, 2.834, 8.944], [2.199, 1.756, 10.944], [3.944, 1.483, 7.534], [7.957, 7.204, 3.238]], "Se": [[10.762, 1.095, 10.296], [6.248, 10.323, 4.222], [10.172, 7.807, 3.959], [1.062, 1.169, 0.448], [13.474, 11.855, 5.055], [11.823, 8.267, 9.222], [5.419, 4.313, 9.111], [6.861, 6.97, 6.967], [4.912, 9.363, 10.063], [11.836, 5.026, 1.486], [10.437, 6.319, 5.779], [9.849, 3.78, 7.872], [12.91, 7.509, 12.955], [2.899, 12.956, 12.449], [12.428, 9.541, 12.022], [9.75, 2.247, 6.064], [2.445, 11.923, 4.908], [8.167, 5.38, 1.604], [1.987, 6.407, 2.205], [4.841, 8.506, 13.666], [12.517, 11.004, 13.989], [11.593, 9.71, 1.077], [4.886, 8.244, 6.748], [9.688, 13.073, 13.053], [1.061, 4.447, 5.317], [5.83, 13.168, 7.778], [11.903, 4.667, 4.917], [12.821, 0.203, 10.922], [3.086, 2.006, 5.288], [3.667, 2.896, 13.826], [1.843, 10.216, 3.393], [9.889, 4.094, 2.469], [13.612, 8.15, 6.093], [9.499, 8.587, 9.569], [0.701, 7.769, 13.317], [3.565, 13.673, 7.6], [8.488, 12.646, 4.732], [11.042, 12.579, 2.519], [8.535, 8.404, 14.152], [5.236, 12.075, 3.133], [8.797, 11.455, 11.596], [10.262, 14.088, 4.251], [9.323, 11.212, 6.358], [0.949, 2.769, 2.125], [12.597, 2.081, 13.74], [6.698, 2.069, 4.327], [7.081, 3.645, 12.253], [5.326, 14.179, 0.358], [0.107, 2.971, 11.258], [1.902, 2.223, 8.589], [9.448, 12.938, 8.054], [6.31, 13.562, 10.1], [6.206, 4.723, 6.918], [2.0, 13.755, 1.447], [7.436, 0.614, 0.497], [4.784, 0.785, 4.182], [4.887, 4.425, 12.532], [6.707, 7.066, 13.511], [1.436, 5.598, 13.477], [10.387, 11.823, 9.856], [1.393, 4.933, 11.187], [7.672, 1.23, 6.392], [5.287, 1.007, 10.564], [3.151, 10.682, 9.229], [11.096, 0.623, 0.252], [9.845, 5.253, 11.247], [0.096, 0.744, 6.264], [8.332, 0.454, 12.925], [8.666, 6.394, 9.528], [4.33, 3.426, 1.488], [12.633, 14.467, 7.243], [13.43, 8.895, 2.343], [0.736, 7.889, 9.467], [4.635, 8.532, 4.456], [1.896, 6.569, 4.546], [13.312, 13.27, 9.052], [13.409, 2.363, 3.092], [13.849, 0.278, 4.109], [1.55, 13.998, 10.846], [7.833, 9.108, 1.681], [1.417, 12.431, 14.219], [5.418, 10.209, 12.195], [1.171, 7.999, 7.224], [1.164, 10.127, 10.279], [11.981, 4.77, 10.411], [4.197, 5.735, 1.695], [11.653, 4.232, 13.89], [0.74, 11.453, 6.449], [13.682, 4.696, 6.51], [12.671, 13.788, 1.417], [12.466, 9.655, 7.387], [5.596, 11.902, 0.732]]}}, "run_times": ["melt and quench on a learned NEP in LAMMPS, and an anneal on PET-MAD-S 1.6, 6 runs (98 to 104 atoms): 650 to 712 s each on 4 vCPUs (Intel Xeon).", "r²SCAN+rVV10 relaxation in VASP, 6 runs (98 to 104 atoms): 549 to 2,216 s each on 16 vCPUs (AMD EPYC, Intel Xeon).", "r²SCAN response to a field in VASP, 4 runs (98 to 104 atoms): 1,224 to 3,055 s each on 16 vCPUs (AMD EPYC, Intel Xeon).", "r²SCAN+rVV10 force constants in VASP, 4 runs (98 to 104 atoms): 506 to 751 s each on 16 vCPUs (AMD EPYC, Intel Xeon).", "r²SCAN+rVV10 elastic constants in VASP, 6 runs (98 to 104 atoms): 658 to 1,656 s each on 16 vCPUs (AMD EPYC, Intel Xeon).", "HSE06 levels in VASP, 4 runs (98 to 104 atoms): 191 to 238 s each on 16 vCPUs (AMD EPYC, Intel Xeon).", "r²SCAN optical spectrum in VASP, 4 runs (98 to 104 atoms): 617 to 974 s each on 16 vCPUs (AMD EPYC)."]}